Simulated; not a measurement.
{"formula": "Sr3Te2Se", "space_group": "P-3m1", "property": "band gap under pressure", "method": {"name": "r²SCAN+rVV10, from cells of slightly less and more volume with the shape and atoms relaxed, at 0 K", "program": "dft", "known_error": "In our tests of r²SCAN on nine mostly stiff crystals without moments, the gap's dE/d ln V was on average 1.0 eV from the measured one and its dE/dP 7 meV per GPa, though a soft crystal's error per GPa can be many times that."}, "notes": ["The slopes leave out spin–orbit coupling, which can change them.", "The remaining notes are on the crystal's structure and ground state.", "The gap in r²SCAN+rVV10 is typically 20 to 30% too narrow, by our tests.", "With spin–orbit coupling a gap in r²SCAN+rVV10 is usually too narrow, so it needn't be nearer the real one than the gap without."], "structure": {"cell": {"a": 4.61, "c": 11.32}, "sites": [["Sr", "1a", 0, 0, 0], ["Sr", "2d", "1/3", "2/3", 0.3467], ["Te", "2d", "1/3", "2/3", 0.8268], ["Se", "1b", 0, 0, 0.5]], "relaxed_in": "r²SCAN+rVV10", "starting_structure": "a calculated one from the Open Quantum Materials Database"}, "values": {"gap_slope_with_pressure_meV_per_GPa": -66.1, "gap_slope_with_log_volume_eV": 2.61, "least_direct_gap_slope_with_log_volume_eV": 1.92, "hydrostatic_bulk_modulus_GPa": 39.5}, "ground_state": {"method": "r²SCAN+rVV10", "program": "dft", "energy_above_hull_meV_per_atom": 15, "band_gap_eV": 2.08, "band_gap_with_spin_orbit_eV": 1.83, "magnetic_order": "none"}, "notes_on_the_results": {"notes": ["With 2% less and more volume (steps of 0.02 in ln V), and the shape and atoms relaxed, the pressure changes by +0.82 and −0.76 GPa, which is a bulk modulus of 39.5 GPa. Each 1% of volume changes a by 0.34% and c by 0.33%.", "The r²SCAN+rVV10 gap changes by −54 meV when squeezed and by +51 meV when stretched, so dE/d ln V is 2.61 eV and dE/dP is −66.1 meV per GPa.", "The least direct gap changes by −40 meV when squeezed and by +37 meV when stretched, so its dE/d ln V is 1.92 eV and its dE/dP is −48.7 meV per GPa."]}, "run_times": {"this_property": ["r²SCAN+rVV10 relaxation in a fixed cell, 5 runs (6 atoms, 243 k-points): from 7 s (1 step) to 11 s (2 steps) on 16 vCPUs (AMD EPYC), summing to 42 s.", "r²SCAN+rVV10 single point with band energies, 3 runs (6 atoms, 50 k-points, bands at 34 k-points): 12 to 13 s each on 4 vCPUs (AMD EPYC), summing to 38 s.", "Together these used 14 vCPU-minutes."]}}